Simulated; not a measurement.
{"formula": "FeGe2", "space_group": "I4/mcm", "property": "cell", "units": {"volume": "Å³ per atom", "a": "Å", "c": "Å"}, "notes": ["A calculated cell leaves out zero-point and thermal expansion, unless its method names them.", "The starting structure is a calculated one from the Materials Project, with 6 atoms in the primitive cell.", "Each ground state has the lowest of a few collinear magnetic orders, which needn't be the real crystal's.", "A method without structure_from relaxed the crystal itself. Its time sums all of its runs on this crystal, with any search of magnetic orders. A method with structure_from starts from that ground state, whose runs its time leaves out, and so does one with relaxed_again_from, which then relaxes the crystal by its own method. Runs on elements and free atoms, which many crystals share, are mostly left out too. Machines differ, so like runs' times can differ severalfold. K-points are counted before symmetry."], "calculated": {"learned potentials": [{"method": "MACE-MPA-0 (a learned potential that was trained on PBE), at its own relaxed structure and not DFT's", "program": "UPET 0.3.1; MACE 0.3.16; ASE 3.30", "calculation": "a look by learned potentials", "values": {"volume": 14.64}, "vCPU_hours": 0.44, "longest_run": "The learned potentials MACE-MPA-0, PET-MAD, PET-OMat and PET-OMATPES, relaxation in each (16 atoms): 49 s on 4 vCPUs (AMD EPYC)", "time_is_shared_with": ["PET-OMATPES", "PET-OMat"]}, {"method": "PET-OMat (a learned potential that was trained on PBE), at its own relaxed structure and not DFT's", "program": "UPET 0.3.1; MACE 0.3.16; ASE 3.30", "calculation": "a look by learned potentials", "values": {"volume": 14.56}, "vCPU_hours": 0.44, "longest_run": "The learned potentials MACE-MPA-0, PET-MAD, PET-OMat and PET-OMATPES, relaxation in each (16 atoms): 49 s on 4 vCPUs (AMD EPYC)", "time_is_shared_with": ["PET-OMATPES", "MACE-MPA-0"]}, {"method": "PET-OMATPES (a learned potential that was trained on r²SCAN), at its own relaxed structure and not DFT's", "program": "UPET 0.3.1; MACE 0.3.16; ASE 3.30", "calculation": "a look by learned potentials", "values": {"volume": 14.29}, "vCPU_hours": 0.44, "longest_run": "The learned potentials MACE-MPA-0, PET-MAD, PET-OMat and PET-OMATPES, relaxation in each (16 atoms): 49 s on 4 vCPUs (AMD EPYC)", "time_is_shared_with": ["PET-OMat", "MACE-MPA-0"]}], "the local density approximation": [{"method": "LDA", "program": "our DFT code", "values": {"volume": 13.33, "a": 5.746, "c": 4.845}, "magnetic_order": "antiferromagnetic", "vCPU_hours": 1.2, "longest_run": "Our DFT code, LDA single point (24 atoms, 384 k-points, spin-polarised): 41 s on 16 vCPUs (Intel Xeon)"}], "GGAs": [{"method": "AM05", "program": "VASP 6.6.1", "values": {"volume": 13.66, "a": 5.804, "c": 4.866}, "magnetic_order": "antiferromagnetic"}, {"method": "BLYP", "program": "our DFT code", "values": {"volume": 15.54, "a": 6.063, "c": 5.074}, "magnetic_order": "antiferromagnetic", "vCPU_hours": 1.7, "longest_run": "Our DFT code, BLYP single point with band energies (24 atoms, 384 k-points, bands at 40 k-points, spin-polarised): 53 s on 16 vCPUs (Intel Xeon)"}, {"method": "PBE", "program": "VASP 6.6.1", "values": {"volume": 14.41, "a": 5.917, "c": 4.94}, "magnetic_order": "antiferromagnetic"}, {"method": "PBE", "program": "our DFT code", "values": {"volume": 14.41, "a": 5.915, "c": 4.941}, "magnetic_order": "antiferromagnetic", "vCPU_hours": 1.5, "longest_run": "Our DFT code, PBE single point with band energies (24 atoms, 384 k-points, bands at 136 k-points, spin-polarised): 74 s on 16 vCPUs (Intel Xeon)"}, {"method": "PBEsol", "program": "our DFT code", "values": {"volume": 13.74, "a": 5.816, "c": 4.873}, "magnetic_order": "antiferromagnetic", "vCPU_hours": 0.94, "longest_run": "Our DFT code, PBEsol single point (12 atoms, 594 k-points, spin-polarised): 38 s on 16 vCPUs (Intel Xeon)"}, {"method": "PBEsol", "program": "VASP 6.6.1", "values": {"volume": 13.77, "a": 5.822, "c": 4.876}, "magnetic_order": "antiferromagnetic"}, {"method": "revPBE", "program": "our DFT code", "values": {"volume": 14.67, "a": 5.952, "c": 4.969}, "magnetic_order": "antiferromagnetic", "vCPU_hours": 1.5, "longest_run": "Our DFT code, revPBE relaxation (6 atoms, 8×8×8 k-mesh, spin-polarised, 5 steps): 78 s on 4 vCPUs (AMD EPYC)"}, {"method": "RPBE", "program": "our DFT code", "values": {"volume": 14.79, "a": 5.969, "c": 4.982}, "magnetic_order": "antiferromagnetic", "vCPU_hours": 1.6, "longest_run": "Our DFT code, RPBE relaxation (6 atoms, 8×8×8 k-mesh, spin-polarised, 5 steps): 79 s on 4 vCPUs (AMD EPYC)"}], "GGAs with dispersion forces": [{"method": "BEEF-vdW", "program": "VASP 6.6.1", "values": {"volume": 14.67, "a": 5.954, "c": 4.966}, "magnetic_order": "antiferromagnetic"}, {"method": "optB86b-vdW", "program": "VASP 6.6.1", "values": {"volume": 14.1, "a": 5.868, "c": 4.914}, "magnetic_order": "antiferromagnetic"}, {"method": "optB88-vdW", "program": "VASP 6.6.1", "values": {"volume": 14.43, "a": 5.912, "c": 4.955}, "magnetic_order": "antiferromagnetic"}, {"method": "PBE+D3", "program": "our DFT code", "values": {"volume": 13.88, "a": 5.84, "c": 4.885}, "magnetic_order": "antiferromagnetic", "vCPU_hours": 1.2, "longest_run": "Our DFT code, PBE+D3 relaxation (6 atoms, 8×8×8 k-mesh, spin-polarised, 5 steps): 80 s on 4 vCPUs (AMD EPYC)"}, {"method": "rev-vdW-DF2", "program": "VASP 6.6.1", "values": {"volume": 14.15, "a": 5.873, "c": 4.922}, "magnetic_order": "antiferromagnetic"}, {"method": "revPBE+D3", "program": "our DFT code", "values": {"volume": 13.68, "a": 5.811, "c": 4.86}, "magnetic_order": "antiferromagnetic", "vCPU_hours": 1.1, "longest_run": "Our DFT code, revPBE+D3 relaxation (6 atoms, 8×8×8 k-mesh, spin-polarised, 5 steps): 85 s on 4 vCPUs (AMD EPYC)"}, {"method": "rVV10", "program": "VASP 6.6.1", "values": {"volume": 14.81, "a": 5.969, "c": 4.987}, "magnetic_order": "antiferromagnetic"}, {"method": "vdW-DF-cx", "program": "VASP 6.6.1", "values": {"volume": 13.88, "a": 5.835, "c": 4.89}, "magnetic_order": "antiferromagnetic"}, {"method": "vdW-DF2", "program": "VASP 6.6.1", "values": {"volume": 16.31, "a": 6.167, "c": 5.145}, "magnetic_order": "antiferromagnetic"}, {"method": "vdW-DF3-opt2", "program": "VASP 6.6.1", "values": {"volume": 14.09, "a": 5.865, "c": 4.916}, "magnetic_order": "antiferromagnetic"}], "meta-GGAs": [{"method": "LAK", "program": "VASP 6.6.1", "values": {"volume": 15.25, "a": 6.052, "c": 4.996}, "magnetic_order": "antiferromagnetic"}, {"method": "MS2", "program": "VASP 6.6.1", "notes": ["In our tests on magnetic metals, MS2's runs in VASP on one structure settled in states up to 0.17 eV per atom apart."], "values": {"volume": 13.74, "a": 5.838, "c": 4.839}, "magnetic_order": "antiferromagnetic"}, {"method": "revTPSS", "program": "VASP 6.6.1", "values": {"volume": 13.7, "a": 5.821, "c": 4.852}, "magnetic_order": "antiferromagnetic"}, {"method": "r²SCAN", "program": "our DFT code", "values": {"volume": 14.32, "a": 5.911, "c": 4.918}, "magnetic_order": "antiferromagnetic", "vCPU_hours": 0.65, "longest_run": "Our DFT code, r²SCAN single point with band energies (12 atoms, 490 k-points, bands at 138 k-points, spin-polarised): 34 s on 4 vCPUs (AMD EPYC 9R45)"}, {"method": "r²SCAN", "program": "VASP 6.6.1", "values": {"volume": 14.33, "a": 5.914, "c": 4.916}, "magnetic_order": "antiferromagnetic"}, {"method": "r²SCAN", "program": "ABINIT 10.8.3", "values": {"volume": 14.38, "a": 5.919, "c": 4.925}, "magnetic_order": "antiferromagnetic"}, {"method": "r²SCAN+D3", "program": "our DFT code", "values": {"volume": 14.0, "a": 5.868, "c": 4.879}, "magnetic_order": "antiferromagnetic", "vCPU_hours": 1.2, "longest_run": "Our DFT code, r²SCAN+D3 single point with band energies (12 atoms, 500 k-points, bands at 427 k-points, spin-polarised): 38 s on 16 vCPUs (Intel Xeon)"}, {"method": "r²SCAN+D4", "program": "our DFT code", "values": {"volume": 14.15, "a": 5.888, "c": 4.897}, "magnetic_order": "antiferromagnetic", "vCPU_hours": 1.0, "longest_run": "Our DFT code, r²SCAN+D4 single point with band energies (12 atoms, 576 k-points, bands at 138 k-points, spin-polarised): 26 s on 16 vCPUs (Intel Xeon)"}, {"method": "r²SCAN+rVV10", "program": "our DFT code", "values": {"volume": 14.11, "a": 5.884, "c": 4.889}, "magnetic_order": "antiferromagnetic", "vCPU_hours": 1.3, "longest_run": "Our DFT code, r²SCAN+rVV10 single point with band energies (12 atoms, 500 k-points, bands at 427 k-points, spin-polarised): 41 s on 16 vCPUs (Intel Xeon)"}], "hybrid functionals": [{"method": "B3LYP", "program": "our DFT code", "values": {"volume": 15.64, "a": 6.093, "c": 5.054}, "magnetic_order": "antiferromagnetic, undecided", "vCPU_hours": 15, "longest_run": "Our DFT code, B3LYP relaxation (12 atoms, 108 k-points, spin-polarised, 5 steps): 15 min on 16 vCPUs (Intel Xeon)"}, {"method": "HSE06", "program": "our DFT code", "values": {"volume": 14.85, "a": 5.997, "c": 4.956}, "magnetic_order": "antiferromagnetic", "vCPU_hours": 10, "longest_run": "Our DFT code, HSE06 relaxation (6 atoms, 6×6×6 k-mesh, spin-polarised, 7 steps): 13 min on 16 vCPUs (AMD EPYC)"}, {"method": "HSE06+D3", "program": "our DFT code", "values": {"volume": 14.07, "a": 5.886, "c": 4.872}, "magnetic_order": "antiferromagnetic", "vCPU_hours": 7.3, "longest_run": "Our DFT code, HSE06+D3 relaxation (12 atoms, 108 k-points, spin-polarised, 4 steps): 9.8 min on 16 vCPUs (Intel Xeon)"}, {"method": "HSEsol", "program": "our DFT code", "values": {"volume": 14.26, "a": 5.913, "c": 4.895}, "magnetic_order": "antiferromagnetic", "vCPU_hours": 6.1, "longest_run": "Our DFT code, HSEsol relaxation (12 atoms, 108 k-points, spin-polarised, 4 steps): 5.8 min on 16 vCPUs (AMD EPYC)"}, {"method": "PBE0", "program": "our DFT code", "values": {"volume": 14.76, "a": 5.982, "c": 4.949}, "magnetic_order": "antiferromagnetic", "vCPU_hours": 18, "longest_run": "Our DFT code, PBE0 relaxation (12 atoms, 108 k-points, spin-polarised, 5 steps): 17 min on 16 vCPUs (Intel Xeon)"}, {"method": "r²SCAN0", "program": "our DFT code", "values": {"volume": 14.89, "a": 6.01, "c": 4.946}, "magnetic_order": "antiferromagnetic", "vCPU_hours": 17, "longest_run": "Our DFT code, r²SCAN0 relaxation (12 atoms, 108 k-points, spin-polarised, 6 steps): 25 min on 16 vCPUs (AMD EPYC)"}, {"method": "r²SCANh", "program": "our DFT code", "values": {"volume": 14.57, "a": 5.955, "c": 4.929}, "magnetic_order": "antiferromagnetic", "vCPU_hours": 6.5, "longest_run": "Our DFT code, r²SCANh relaxation (12 atoms, 108 k-points, spin-polarised, 4 steps): 5.8 min on 16 vCPUs (AMD EPYC)"}]}, "without_a_value": [{"methods": ["SCAN in VASP"], "why": "Our set-up doesn't run it."}, {"methods": ["PBE+U in our DFT code"], "why": "Our set-up doesn't run it: PBE+U's Hubbard U and elements' energies were fitted to oxides, and don't hold in an alloy."}, {"methods": ["r²SCAN-L in VASP"], "why": "It gave no result. The electrons did not reach self-consistency."}, {"methods": ["OFR2 in VASP"], "why": "It gave no result. The electrons settled in another state when the bands were calculated."}]}